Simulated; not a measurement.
{"formula": "Ag2Se", "space_group": "Pnma", "property": "lattice thermal conductivity", "of": {"temperature_K": 600}, "method": {"name": "the phonons' Boltzmann equation with three-phonon, four-phonon and isotope scattering but none by electrons, and wave-like tunnelling between branches, on forces from r²SCAN", "program": "The DFT code, phono3py 4.13 and FourPhonon 1.3, with our own scripts for the force constants", "known_error": "In our tests near 300 K, some in PBEsol, crystals that were too anharmonic for this method or had imaginary modes came out at 0.3 to 4 times the measured value."}, "notes": ["Wavevectors q are in the reciprocal axes of the conventional cell.", "The remaining notes are on the crystal's structure and ground state.", "r²SCAN puts Cu's and Ag's filled d levels too high, so such a compound's gap is typically 0.6 to 1.1 eV too narrow, and can close."], "caution": "Some of these results are doubtful; see the notes after them.", "structure": {"cell": {"a": 7.163, "b": 4.887, "c": 6.993}, "sites": [["Ag", "4c", 0.0763, 0.25, 0.2012], ["Ag", "4c", 0.3899, 0.25, 0.9292], ["Se", "4c", 0.2823, 0.25, 0.5307]], "relaxed_in": "r²SCAN", "starting_structure": "a calculated one from the Open Quantum Materials Database"}, "values": {"conductivity_W_per_m_K": null}, "ground_state": {"method": "r²SCAN", "program": "dft", "energy_above_hull_meV_per_atom": 9, "magnetic_order": "none"}, "notes_on_the_results": {"notes": ["The conductivity isn't settled, since in displacements as large as thermal motion's at 600 K the cubic forces are 47.4% of the harmonic ones, and we trust force constants of the lattice at rest only up to 30%. The fitted force constants give no imaginary phonon.", "Its phonons' widths are on average 46.3% of their frequencies, counting none as over 100%, where we trust this perturbation theory only up to 8%. Without four-phonon scattering, whose calculated rates are unsure once they are so high, the mean width would be 28.5%. The solution itself came to 0.30 W/(m K), as a mean over directions. That and the figures below may be far off, and count as no values. In our tests, crystals that were too anharmonic mostly came out at 0.4 to 0.9 times their measured conductivities, but CuI at 4 times. The force constants were fitted to the forces in 118 randomly displaced supercells, without the long-range forces of Born charges, for which the crystal's gap in r²SCAN is too narrow.", "By direction, the solution came to 0.29 W/(m K) along a, 0.29 along b and 0.34 along c.", "The heat capacity is 2.02 MJ/(m³ K). In displacements as large as classical thermal motion's, the cubic forces are 47% of the harmonic ones. The strongest bonds set that figure, which says little of a loosely held atom. Over all the modes, most of which carry little heat, the phonons' widths are on average 46.3% of their frequencies, and would be 28.5% without four-phonon scattering. Four-phonon collisions make 38% of the scattering of those that carry the heat.", "Half of the heat is carried by phonons below 30 cm⁻¹, and nine tenths below 122, in a spectrum that reaches 170. Half is carried by free paths of over 0.43 nm, in modes that hold 2.2% of the heat capacity. Half is carried by phonons that are faster than 1.1 km/s, and half by those that live longer than 0.39 ps. These medians follow whichever modes still carry the heat, so more scattering can raise them.", "By frequency, in steps of 20 cm⁻¹ from zero, the shares of the heat are 33, 23, 14, 7, 5, 6 and 6%, with 5% above 140. By branch, counted from the lowest at each wavevector, the first 6 carry 20, 19, 13, 3, 2 and 3%, and the other 30 together 40%.", "These are the 8 modes with the largest shares of the heat on this mesh of 693 wavevectors, each with its number of equivalent wavevectors, its frequency, speed and lifetime, and their joint share: branch 1 at q = (1/7, 0, 1/9), ×4, 11 cm⁻¹, 1.2 km/s, 8.8 ps, 2.8%; branch 2 at q = (0, 0, 1/9), ×2, 8 cm⁻¹, 1.5 km/s, 12 ps, 2.6%; branch 2 at q = (0, 1/11, 0), ×2, 10 cm⁻¹, 1.5 km/s, 7.2 ps, 2.1%; branch 3 at q = (0, 1/11, 0), ×2, 21 cm⁻¹, 3.4 km/s, 1.3 ps, 1.9%; branch 1 at q = (1/7, 1/11, 1/9), ×8, 13 cm⁻¹, 1.1 km/s, 4.0 ps, 1.9%; branch 3 at q = (0, 0, 1/9), ×2, 16 cm⁻¹, 3.0 km/s, 2.1 ps, 1.9%; branch 3 at q = (1/7, 0, 0), ×2, 19 cm⁻¹, 2.7 km/s, 1.8 ps, 1.8%; branch 2 at q = (1/7, 0, 0), ×2, 10 cm⁻¹, 1.5 km/s, 5.2 ps, 1.6%. The modes nearest Γ also stand for the longer waves that the mesh misses, so their shares, and those of the lowest frequencies, depend on the mesh. The four-phonon rates are sampled at random, so the lifetime and share of a mode that is scattered mostly that way can be far off.", "It would be 15% higher without four-phonon scattering, the same with one isotope of each element, and the same by relaxation times, which treat every collision as resisting the flow. Tunnelling between modes gives 76% of it, or 0.23 W/(m K), which is left out of the shares of the heat above. Our own correction for the longest sound waves, which phono3py's mesh samples poorly, gives 3% of the conductivity. In grains of 100 nm, whose walls scatter every phonon, it is 0.30 W/(m K), or 100% as much. That includes 0.23 W/(m K) of tunnelling, which was calculated again with the walls' scattering added to the modes' widths. Of the heat in those grains, tunnelling aside, half is carried below 31 cm⁻¹ and nine tenths below 122, and the lowest three branches carry 51%. With tunnelling, the conductivity within such a grain is 0.29 W/(m K) along a, 0.28 along b and 0.34 along c. Tunnelling isn't calculated again for the mean values without four-phonon scattering and with one isotope of each element, but is held at 0.23 W/(m K).", "By the fitted force constants, the lowest optical mode at Γ is 28 cm⁻¹, moving the atoms mostly along b, with 79% of its kinetic energy on Ag (44% on Ag1 and 34% on Ag2) and 21% on Se; and the lowest mode of the waves that double the cell, at q = (0, 1/2, 1/2), is 22 cm⁻¹, with 94% of its kinetic energy on Ag (50% on Ag1 and 44% on Ag2). Under 40 cm⁻¹ the fit can be off by tens of cm⁻¹, and can hide a weak instability. A mode can be low because its atoms are heavy, so these shares needn't show which atom is held most loosely.", "At 600 K its phonons are strongly damped. Heat then also shifts their frequencies, which is left out, and can change the value by a third or more.", "As calculated, the crystal has no gap, or one of under 0.1 eV. Heat that electrons carry, which is most of a good metal's, is left out, and so is their scattering of phonons. An element's sites are numbered in the order in which the structure lists them.", "A separate calculation of its harmonic spectrum, by frozen waves, found no imaginary mode at its own wavevectors.", "The remaining notes are on the crystal's structure and ground state.", "The crystal lies 9 meV per atom above another structure of this formula, a measured one (COD 2230972) in space group P2_12_12_1."]}, "run_times": {"this_property": ["Drawing of randomly displaced supercells: 2 s on 4 vCPUs (AMD EPYC).", "r²SCAN single point, 122 runs: from 21 s (36 atoms, 24 k-points) to 2.3 min (60 atoms, 24 k-points) on 16 vCPUs, summing to 85 min.", "phono3py and FourPhonon, phonon Boltzmann transport with three-phonon scattering and randomly sampled four-phonon processes, after a fit of force constants to given forces (12 atoms, 693 three-phonon q-points): 3.0 min on 16 vCPUs (AMD EPYC).", "Together these used 23 vCPU-hours."]}}